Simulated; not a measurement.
{"material": "amorphous Hf₀.₇Ga₀.₃O₁.₈₅ on Ga₂AsP", "family": "amorphous insulators on silicon, germanium and other cubic channels", "design": {"channel": "Ga2AsP", "host": "Hf", "guest": "Ga", "share": 0.3, "nitrogen": 0}, "what": "one cell of amorphous Hf₀.₇Ga₀.₃O₁.₈₅", "formula": "Ga12Hf28O74", "method": "Quenched from the melt with the learned potential PET-MAD, which also gave the vibrations, and relaxed with its cell in r²SCAN (our DFT code). The gap with vibrations is from one snapshot, so its difference from the gap at rest is noisy. A gap is at Γ. It passes over one filled level for every 20 anions, and up to as many empty ones that are spread over fewer than ten atoms. The optical permittivity is from r²SCAN in VASP.", "check_against_measurements": {"summary": "This method failed its check, against internal photoemission from one group on 12 channels and photoemission from seven groups on silicon. Between channels, a change in the insulator's conduction edge over the channel's valence edge was 0.68 eV off (root mean square), where 0.5 was allowed and predicting no change gives 0.70. A change of insulator was 0.69 eV off for electrons, against 0.64, and 0.87 for holes, against 0.92. Without silica, both were about twice as far off as predicting no change. Against internal photoemission, the conduction edges of insulators other than silica lay 0.5 eV too low on silicon, on average, and 0.5 eV too high on germanium. Barriers for holes were 0.7 eV too high on average, and Al₂O₃'s and HfO₂'s on silicon 0.9 to 2.3 eV too high. Nine of the alloy channels weren't compared, SiGe among them. The channel's gap, which the barrier for electrons subtracts, is unchecked, as are the density, the permittivity and the bonds.", "properties": {}}, "caveats": ["By our own rule, a cell is partly crystallised if its cations' strongest Bragg peak is over half a perfect crystal's. Glassy ones have 0.15 to 0.4 of it, and some lie between.", "The hybrid's gaps of these glasses can miss those of real films by about 2 eV either way. Silica's is 9.9 eV against a measured 8.9 (Afanas'ev and Stesmans, 2000)."], "quench_ps": 14.4, "partly_crystallised": false, "density_g_cm3": 7.348, "optical_permittivity_zz": 3.684, "gap_ev": {"r2scan": 4.225, "hse06": 5.316, "dielectric_dependent_pbe0": 6.269, "dielectric_dependent_pbe0_with_vibrations": 5.921}, "cations": {"Ga": {"anions_around": 4.333, "median_bond_angstrom": 1.874}, "Hf": {"anions_around": 6.143, "median_bond_angstrom": 2.092}}, "largest_force_left_ev_angstrom": 0.03, "structure_from_learned_potential": {"lattice_angstrom": [[11.67, 0.0, 0.0], [0.0, 11.67, 0.0], [0.0, 0.0, 11.67]], "sites_fractional": [["Ga", 0.3374, 0.3902, 0.1265], ["O", 0.4782, 0.7892, 0.5211], ["O", 0.7522, 0.3808, 0.9453], ["O", 0.2988, 0.1497, 0.7036], ["O", 0.487, 0.2636, 0.7296], ["O", 0.9801, 0.4065, 0.8581], ["Ga", 0.9604, 0.3421, 0.2385], ["Ga", 0.0837, 0.7233, 0.9768], ["O", 0.3778, 0.9262, 0.726], ["Hf", 0.0884, 0.7913, 0.3901], ["O", 0.683, 0.4487, 0.7436], ["O", 0.8996, 0.031, 0.1524], ["Hf", 0.4722, 0.4745, 0.3592], ["Hf", 0.4651, 0.0856, 0.7705], ["O", 0.065, 0.8778, 0.0275], ["O", 0.1731, 0.3483, 0.8549], ["O", 0.4128, 0.2527, 0.1536], ["Hf", 0.4514, 0.9001, 0.0648], ["O", 0.0374, 0.2611, 0.6286], ["O", 0.2152, 0.3073, 0.4244], ["Hf", 0.6681, 0.771, 0.6015], ["Ga", 0.8755, 0.2379, 0.6166], ["O", 0.9518, 0.6503, 0.0049], ["O", 0.4285, 0.6541, 0.7654], ["Ga", 0.8321, 0.4031, 0.8091], ["Hf", 0.2796, 0.1465, 0.0767], ["O", 0.62, 0.1743, 0.8634], ["O", 0.7935, 0.6492, 0.6285], ["O", 0.5633, 0.8399, 0.1775], ["O", 0.6111, 0.4473, 0.4554], ["O", 0.5994, 0.4286, 0.2382], ["O", 0.0502, 0.599, 0.7236], ["O", 0.0384, 0.7418, 0.5433], ["O", 0.3578, 0.5154, 0.4879], ["Hf", 0.4486, 0.1347, 0.3088], ["Hf", 0.4486, 0.592, 0.9312], ["O", 0.469, 0.9669, 0.3733], ["O", 0.3154, 0.4641, 0.2678], ["O", 0.1448, 0.6613, 0.1207], ["Hf", 0.184, 0.4686, 0.4057], ["Hf", 0.9503, 0.598, 0.5739], ["O", 0.8779, 0.078, 0.6084], ["Hf", 0.4065, 0.9529, 0.543], ["O", 0.2881, 0.9769, 0.0353], ["O", 0.2332, 0.8832, 0.4495], ["O", 0.2792, 0.0988, 0.248], ["Hf", 0.9944, 0.0606, 0.3068], ["Ga", 0.7815, 0.1628, 0.8988], ["O", 0.193, 0.6518, 0.3485], ["O", 0.4861, 0.2908, 0.3799], ["Ga", 0.1908, 0.8915, 0.1234], ["Hf", 0.3242, 0.3035, 0.7853], ["Hf", 0.5855, 0.3508, 0.8437], ["Hf", 0.9859, 0.582, 0.1539], ["O", 0.5617, 0.337, 0.0195], ["Hf", 0.6713, 0.3061, 0.3652], ["O", 0.2392, 0.3625, 0.6482], ["O", 0.4461, 0.7676, 0.9508], ["Hf", 0.0569, 0.307, 0.9819], ["Hf", 0.7181, 0.4924, 0.5799], ["Ga", 0.4613, 0.8136, 0.7984], ["O", 0.5245, 0.0465, 0.6163], ["Hf", 0.9757, 0.0306, 0.0007], ["O", 0.2656, 0.726, 0.6181], ["O", 0.0305, 0.2072, 0.2374], ["O", 0.6694, 0.889, 0.4599], ["O", 0.9834, 0.4137, 0.0947], ["O", 0.6003, 0.5651, 0.9941], ["O", 0.1009, 0.0969, 0.4444], ["O", 0.4718, 0.0564, 0.1455], ["O", 0.3553, 0.5407, 0.0687], ["O", 0.6052, 0.8239, 0.7428], ["O", 0.9486, 0.9084, 0.4063], ["O", 0.8925, 0.4437, 0.6581], ["O", 0.8317, 0.0974, 0.3572], ["O", 0.0404, 0.8933, 0.7475], ["Hf", 0.0783, 0.4161, 0.7104], ["O", 0.5851, 0.6113, 0.5926], ["O", 0.9201, 0.1987, 0.9756], ["Hf", 0.2984, 0.6448, 0.2108], ["Hf", 0.8136, 0.9728, 0.4836], ["O", 0.1185, 0.1284, 0.0056], ["O", 0.0835, 0.4892, 0.5387], ["O", 0.4289, 0.4369, 0.8513], ["O", 0.0462, 0.4625, 0.2971], ["O", 0.3214, 0.8088, 0.1673], ["O", 0.8431, 0.5308, 0.4474], ["O", 0.1921, 0.7228, 0.8702], ["O", 0.3799, 0.1893, 0.9288], ["O", 0.5053, 0.9989, 0.9277], ["O", 0.6279, 0.1566, 0.2828], ["O", 0.9581, 0.693, 0.2952], ["Ga", 0.2252, 0.0202, 0.3741], ["Hf", 0.4087, 0.643, 0.5928], ["O", 0.3295, 0.1018, 0.4733], ["O", 0.7662, 0.3011, 0.5147], ["O", 0.8091, 0.5494, 0.1835], ["O", 0.814, 0.248, 0.7637], ["Hf", 0.5527, 0.8027, 0.3391], ["O", 0.4514, 0.6494, 0.3071], ["Hf", 0.132, 0.7526, 0.7146], ["Ga", 0.7728, 0.136, 0.2015], ["Hf", 0.1983, 0.2073, 0.5555], ["Ga", 0.8112, 0.6262, 0.3249], ["O", 0.21, 0.3145, 0.0781], ["O", 0.1153, 0.9296, 0.259], ["O", 0.7105, 0.1331, 0.0559], ["O", 0.8599, 0.016, 0.8676], ["Ga", 0.9043, 0.9613, 0.7235], ["O", 0.8024, 0.3019, 0.2374], ["O", 0.8132, 0.8728, 0.6296], ["Hf", 0.5414, 0.1641, 0.0296], ["Hf", 0.6863, 0.455, 0.0887], ["O", 0.6828, 0.6974, 0.3628]]}, "structure_after_r2scan": {"lattice_angstrom": [[11.697, 0.046, -0.192], [0.046, 11.692, -0.048], [-0.192, -0.048, 11.6]], "sites_fractional": [["Ga", 0.3336, 0.3912, 0.1281], ["O", 0.4793, 0.7914, 0.5192], ["O", 0.7503, 0.3832, 0.9452], ["O", 0.2982, 0.1489, 0.702], ["O", 0.482, 0.2651, 0.7311], ["O", 0.9789, 0.4067, 0.86], ["Ga", 0.9591, 0.3459, 0.2389], ["Ga", 0.0821, 0.7199, 0.978], ["O", 0.3842, 0.9245, 0.7242], ["Hf", 0.0897, 0.7926, 0.394], ["O", 0.6796, 0.444, 0.7406], ["O", 0.9021, 0.0289, 0.1485], ["Hf", 0.4718, 0.473, 0.3614], ["Hf", 0.4662, 0.0865, 0.77], ["O", 0.0653, 0.8755, 0.0259], ["O", 0.1683, 0.3366, 0.8555], ["O", 0.4119, 0.2549, 0.1539], ["Hf", 0.4505, 0.9005, 0.0638], ["O", 0.0362, 0.2602, 0.6258], ["O", 0.2152, 0.3099, 0.4248], ["Hf", 0.6711, 0.7724, 0.596], ["Ga", 0.8756, 0.2353, 0.616], ["O", 0.9491, 0.6505, 0.002], ["O", 0.4354, 0.653, 0.7648], ["Ga", 0.8298, 0.4022, 0.8104], ["Hf", 0.2808, 0.1453, 0.0742], ["O", 0.6189, 0.1749, 0.8624], ["O", 0.796, 0.6502, 0.6284], ["O", 0.5644, 0.8407, 0.1785], ["O", 0.6129, 0.446, 0.4561], ["O", 0.5971, 0.4325, 0.2389], ["O", 0.0543, 0.5978, 0.725], ["O", 0.0402, 0.7408, 0.5451], ["O", 0.36, 0.5152, 0.4906], ["Hf", 0.4483, 0.1358, 0.3084], ["Hf", 0.442, 0.5934, 0.9331], ["O", 0.4667, 0.9669, 0.3713], ["O", 0.3122, 0.4655, 0.2695], ["O", 0.141, 0.6599, 0.125], ["Hf", 0.1846, 0.4714, 0.4108], ["Hf", 0.9514, 0.5988, 0.574], ["O", 0.8792, 0.0758, 0.6075], ["Hf", 0.4054, 0.9532, 0.5418], ["O", 0.2864, 0.9745, 0.0331], ["O", 0.2357, 0.8881, 0.4534], ["O", 0.2787, 0.1008, 0.2463], ["Hf", 0.9939, 0.0597, 0.3044], ["Ga", 0.7799, 0.1596, 0.8944], ["O", 0.1959, 0.6547, 0.3531], ["O", 0.4885, 0.2906, 0.38], ["Ga", 0.1929, 0.8915, 0.123], ["Hf", 0.3217, 0.3029, 0.789], ["Hf", 0.5831, 0.3527, 0.8446], ["Hf", 0.9813, 0.5832, 0.1535], ["O", 0.5644, 0.3337, 0.0215], ["Hf", 0.672, 0.3081, 0.3616], ["O", 0.2359, 0.3636, 0.6515], ["O", 0.4516, 0.7688, 0.9492], ["Hf", 0.0535, 0.3045, 0.9836], ["Hf", 0.7196, 0.4952, 0.5815], ["Ga", 0.4717, 0.8131, 0.7978], ["O", 0.5239, 0.0492, 0.6171], ["Hf", 0.9759, 0.0278, 0.9982], ["O", 0.2675, 0.7262, 0.6217], ["O", 0.0244, 0.2086, 0.2398], ["O", 0.6673, 0.896, 0.4569], ["O", 0.9797, 0.4147, 0.0941], ["O", 0.5939, 0.561, 0.9951], ["O", 0.1028, 0.0977, 0.4432], ["O", 0.4658, 0.0581, 0.1433], ["O", 0.3516, 0.5412, 0.0704], ["O", 0.6119, 0.8229, 0.7396], ["O", 0.9512, 0.91, 0.4049], ["O", 0.8909, 0.4452, 0.66], ["O", 0.8314, 0.0975, 0.3531], ["O", 0.0432, 0.8899, 0.7515], ["Hf", 0.0753, 0.4131, 0.7124], ["O", 0.5866, 0.6136, 0.5906], ["O", 0.9182, 0.1963, 0.9746], ["Hf", 0.2963, 0.6447, 0.2141], ["Hf", 0.8146, 0.9731, 0.4788], ["O", 0.1169, 0.1253, 0.0074], ["O", 0.0803, 0.4865, 0.5387], ["O", 0.4249, 0.4372, 0.8545], ["O", 0.0474, 0.4659, 0.2967], ["O", 0.3235, 0.8064, 0.1664], ["O", 0.8435, 0.5288, 0.4466], ["O", 0.1954, 0.7169, 0.8779], ["O", 0.3808, 0.1876, 0.9299], ["O", 0.5077, 0.9991, 0.93], ["O", 0.6261, 0.1608, 0.2722], ["O", 0.9578, 0.6938, 0.2986], ["Ga", 0.2265, 0.0224, 0.3715], ["Hf", 0.412, 0.6463, 0.5918], ["O", 0.3314, 0.1051, 0.4718], ["O", 0.7694, 0.2979, 0.5104], ["O", 0.8065, 0.5538, 0.1838], ["O", 0.8145, 0.2471, 0.7622], ["Hf", 0.551, 0.8037, 0.3393], ["O", 0.4523, 0.649, 0.3103], ["Hf", 0.1365, 0.75, 0.7189], ["Ga", 0.7743, 0.1378, 0.199], ["Hf", 0.1985, 0.2082, 0.5539], ["Ga", 0.8108, 0.6294, 0.3275], ["O", 0.2072, 0.3128, 0.0801], ["O", 0.1186, 0.9306, 0.2586], ["O", 0.7129, 0.1289, 0.0525], ["O", 0.8584, 0.0132, 0.8632], ["Ga", 0.9073, 0.9585, 0.7215], ["O", 0.7998, 0.306, 0.2319], ["O", 0.8178, 0.871, 0.6228], ["Hf", 0.5431, 0.1628, 0.0325], ["Hf", 0.6849, 0.4531, 0.0911], ["O", 0.6855, 0.7013, 0.3748]]}, "run_times": ["r²SCAN and HSE06 on the channel's crystal in our DFT code (8 atoms): 49 s on 16 vCPUs (AMD EPYC).", "melt, quench and vibrations of the glass with PET-MAD, 6 runs (114 atoms): 1,248 to 3,515 s each on 4 vCPUs (AMD EPYC, Intel Xeon).", "r²SCAN relaxation of the glass in our DFT code, 6 runs (114 atoms): 141 to 385 s each on 16 vCPUs (AMD EPYC).", "levels of the glass in our DFT code, once with HSE06 and twice with dielectric-dependent PBE0, 6 runs (114 atoms): 635 to 1,113 s each on 16 vCPUs (AMD EPYC, Intel Xeon).", "melt and quench of the insulator on the channel with PET-MAD, 10 runs (231 atoms): 553 to 1,708 s each on 16 vCPUs (AMD EPYC, Intel Xeon).", "r²SCAN relaxation of the stack in our DFT code, 10 runs (231 atoms): 288 to 601 s each on 16 vCPUs (AMD EPYC, Intel Xeon)."]}